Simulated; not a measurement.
{"formula": "Ba2Ca2Sb2O", "space_group": "I4/mmm", "property": "relaxed structure and formation energy", "method": {"name": "r²SCAN+rVV10", "program": "dft", "known_error": "On compounds with a large volume per atom in our tests, it missed measured formation enthalpies by 0.06 eV per atom and volumes by 1.7% on average. Its competing phases and elements may have used one too. Put on one zero, their energies agreed within 0.13 meV per atom in nine of ten, but about one magnetic run in fifty ended in another state."}, "notes": ["A learned potential took the relaxation's first steps, and DFT finished it. No distortion of lower symmetry was looked for, except any that an order of spins or orbitals brings, so the crystal may be unstable against one.", "The values with spin–orbit coupling rest on a further run, with no atom moved. All the others leave it out.", "The hull is built from a list of measured and predicted phases of these elements, in the same method. Most of those were relaxed by a learned potential and then loosely by DFT, which in a few left the potential's cell as it was.", "The formation energy is relative to bcc Ba, fcc Ca, rhombohedral Sb and O₂ molecules.", "Our list of phases has no other structure of this formula, so none was compared.", "Without spin–orbit coupling, a narrow gap in r²SCAN+rVV10 of a compound of Sb, Te, Hg or Tl can be too wide as well as too narrow.", "With spin–orbit coupling a gap in r²SCAN+rVV10 is usually too narrow, so it needn't be nearer the real one than the gap without."], "caution": "Some of these results are doubtful; see the notes after them.", "structure": {"cell": {"a": 4.881, "c": 17.634}, "sites": [["Ba", "4e", 0, 0, 0.1651], ["Ca", "4c", 0, 0.5, 0], ["Sb", "4e", 0, 0, 0.3732], ["O", "2a", 0, 0, 0]], "relaxed_in": "r²SCAN+rVV10", "before_relaxation": {"source": "a calculated one, made by putting other elements into a structure from the Materials Project or the Crystallography Open Database and relaxing it with the learned potential PET-OMat", "space_group": "I4/mmm", "cell": {"a": 4.923, "c": 17.897}, "sites": [["Ba", "4e", 0, 0, 0.1656], ["Ca", "4c", 0, 0.5, 0], ["Sb", "4e", 0, 0, 0.373], ["O", "2a", 0, 0, 0]]}}, "values": {"formation_energy_eV_per_atom": -1.92, "energy_above_hull_meV_per_atom": 0, "cohesive_energy_eV_per_atom": 4.39, "band_gap_eV": 0.69, "gap_is_direct": true, "least_direct_gap_eV": 0.69, "density_g_per_cm3": 4.86, "volume_Å3_per_atom": 30.01, "magnetic_order": "none", "formation_energy_with_spin_orbit_eV_per_atom": -1.921, "band_gap_with_spin_orbit_eV": 0.48, "least_direct_gap_with_spin_orbit_eV": 0.48, "dimensions_of_bonding": 3, "is_polar": false, "nearest_neighbours_Å": {"Ca–O": 2.44, "Ba–O": 2.91, "Ca–Sb": 3.31}, "neighbours": {"Ba": "1 O at 2.91 Å and 5 Sb (4 at 3.52 and 1 at 3.67 Å)", "Ca": "2 O at 2.44 Å (180° apart) and 4 Sb at 3.31 Å", "Sb": "4 Ca at 3.31 Å and 5 Ba (4 at 3.52 and 1 at 3.67 Å)", "O": "4 Ca at 2.44 Å and 2 Ba at 2.91 Å [OCa₄Ba₂ octahedron]"}, "shortest_distances_of_other_pairs_Å": {"Ca–Ca": 3.45, "Ba–Ca": 3.8}, "lowest_mixture_of_other_formulas": [{"formula": "Ba3Sb2", "space_group": "Pnma", "share_of_atoms": 0.476, "formation_energy_eV_per_atom": -1.299, "structure_is_from": "our own calculations"}, {"formula": "Ca4Sb2O", "space_group": "I4/mmm", "share_of_atoms": 0.333, "formation_energy_eV_per_atom": -1.881, "structure_is_from": "the Materials Project"}, {"formula": "CaO", "space_group": "Fm-3m", "share_of_atoms": 0.191, "formation_energy_eV_per_atom": -3.28, "structure_is_from": "the Materials Project"}], "energy_above_that_mixture_meV_per_atom": -50}, "notes_on_the_results": {"notes": ["With a gap as narrow as this crystal's, r²SCAN+rVV10 can put the wrong valley lowest, as it does in Ge.", "The relaxed crystal is itself among the listed phases, one from OQMD.", "No moments survive from a start with parallel spins.", "The band gap is direct, at the zone-boundary point k = (0, 0, 1). Here k is in the reciprocal axes of the conventional cell."]}, "run_times": {"relaxation_and_ground_state": ["The learned potential PET-MAD, first guess at the structure, which DFT may not use (7 atoms): 11 s on 4 vCPUs (AMD EPYC).", "r²SCAN+rVV10 single point, 3 runs (7 atoms): from 6 s (75 k-points) to 12 s (243 k-points) on 4 vCPUs (AMD EPYC), summing to 30 s.", "r²SCAN+rVV10 relaxation (7 atoms, 100 k-points, 4 steps): 14 s on 4 vCPUs (AMD EPYC).", "r²SCAN+rVV10 single point with band energies, 2 runs (7 atoms, 100 k-points): 7 s (bands at 3 k-points) and 14 s (bands at 61 k-points) on 4 vCPUs (AMD EPYC).", "r²SCAN+rVV10+SOC single point with band energies, 2 runs (7 atoms, 75 k-points): 7 s (bands at 6 k-points) and 10 s (with a search for the band edges over many further k-points) on 16 vCPUs (AMD EPYC).", "Together these used 9.6 vCPU-minutes."]}}